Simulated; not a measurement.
{"formula": "Nb2P4O15", "space_group": "P2_1", "property": "Raman spectrum", "method": {"name": "harmonic modes at Γ, from force constants, Born charges and Raman tensors by perturbation theory in r²SCAN, with Placzek's formula for a powder's areas at 532 nm and 300 K, off resonance", "program": "The DFT code, with our own scripts for the modes, their symmetries and their areas", "known_error": "In our tests on 40 insulators, half of 110 measured Raman lines were met within 1.4%, and nine in ten within 7%; the line of largest area was the one that is measured strongest in 8 of 10 crystals (whose spectra we took from memory), and no efficiency was set against a measured one."}, "notes": ["Strongest means of largest area. Widths aren't calculated, and a narrow line may stand taller.", "Only a few kinds of bond are examined in naming a mode's motion, so it may also stretch others.", "Stability away from Γ wasn't calculated.", "The remaining notes are on the crystal's structure and ground state.", "In a wide-gap oxide of Ti, V, Nb, Ta, Mo or W, the gap in r²SCAN is typically 0 to 15% below the measured edge of absorption, by our tests."], "values": {"lines_allowed_by_symmetry": 123, "strongest_line_cm-1": 999, "strongest_line_percent_of_area": 18, "strongest_line_efficiency_1e-9_per_cm_per_sr": 99, "total_efficiency_1e-9_per_cm_per_sr": 540, "lines": [{"frequency_cm-1": 59, "symmetry": "A", "area_percent_of_strongest": 7, "kinetic_energy_and_motion": "O 69%, Nb 22%"}, {"frequency_cm-1": 69, "symmetry": "A", "area_percent_of_strongest": 4, "kinetic_energy_and_motion": "O 57%, Nb 31%"}, {"frequency_cm-1": 73, "symmetry": "B", "area_percent_of_strongest": 2, "kinetic_energy_and_motion": "O 80%"}, {"frequency_cm-1": 79, "symmetry": "A", "area_percent_of_strongest": "<1", "kinetic_energy_and_motion": "O 77%"}, {"frequency_cm-1": 85, "symmetry": "B", "area_percent_of_strongest": 3, "kinetic_energy_and_motion": "O 48%, Nb 39%"}, {"frequency_cm-1": 88, "symmetry": "A", "area_percent_of_strongest": 1, "kinetic_energy_and_motion": "O 65%, Nb 23%"}, {"frequency_cm-1": 91, "symmetry": "B", "area_percent_of_strongest": 2, "kinetic_energy_and_motion": "O 66%, Nb 26%"}, {"frequency_cm-1": 101, "symmetry": "B", "area_percent_of_strongest": "<1", "kinetic_energy_and_motion": "O 64%, P 19%, Nb 17%"}, {"frequency_cm-1": 103, "symmetry": "A", "area_percent_of_strongest": "<1", "kinetic_energy_and_motion": "O 80%"}, {"frequency_cm-1": 107, "symmetry": "B", "area_percent_of_strongest": 2, "kinetic_energy_and_motion": "O 82%; bends P₄O₁₃ groups"}, {"frequency_cm-1": 112, "symmetry": "A", "area_percent_of_strongest": 6, "kinetic_energy_and_motion": "O 47%, Nb 39%"}, {"frequency_cm-1": 118, "symmetry": "B", "area_percent_of_strongest": "<1", "kinetic_energy_and_motion": "O 74%"}, {"frequency_cm-1": 120, "symmetry": "A", "area_percent_of_strongest": 2, "kinetic_energy_and_motion": "O 65%, P 18%, Nb 17%"}, {"frequency_cm-1": 128, "symmetry": "B", "area_percent_of_strongest": "<1", "kinetic_energy_and_motion": "O 61%, Nb 25%"}, {"frequency_cm-1": 137, "symmetry": "A", "area_percent_of_strongest": 4, "kinetic_energy_and_motion": "O 57%, Nb 32%"}, {"frequency_cm-1": 138, "symmetry": "A", "area_percent_of_strongest": 5, "kinetic_energy_and_motion": "O 71%, Nb 17%; bends P₄O₁₃ groups"}, {"frequency_cm-1": 144, "symmetry": "B", "area_percent_of_strongest": 2, "kinetic_energy_and_motion": "O 74%, Nb 16%"}, {"frequency_cm-1": 158, "symmetry": "B", "area_percent_of_strongest": "<1", "kinetic_energy_and_motion": "O 80%; bends P₄O₁₃ groups"}, {"frequency_cm-1": 159, "symmetry": "A", "area_percent_of_strongest": 2, "kinetic_energy_and_motion": "O 75%, Nb 19%; bends P₄O₁₃ groups"}, {"frequency_cm-1": 164, "symmetry": "B", "area_percent_of_strongest": 2, "kinetic_energy_and_motion": "O 81%; bends P₄O₁₃ groups"}, {"frequency_cm-1": 172, "symmetry": "B", "area_percent_of_strongest": "<1", "kinetic_energy_and_motion": "O 80%; bends P₄O₁₃ groups"}, {"frequency_cm-1": 174, "symmetry": "A", "area_percent_of_strongest": 4, "kinetic_energy_and_motion": "O 72%, Nb 15%"}, {"frequency_cm-1": 176, "symmetry": "A", "area_percent_of_strongest": 9, "kinetic_energy_and_motion": "O 84%"}, {"frequency_cm-1": 186, "symmetry": "B", "area_percent_of_strongest": 3, "kinetic_energy_and_motion": "O 77%, Nb 18%; bends P₄O₁₃ groups"}, {"frequency_cm-1": 193, "symmetry": "B", "area_percent_of_strongest": 4, "kinetic_energy_and_motion": "O 70%, Nb 22%; bends P₄O₁₃ groups"}, {"frequency_cm-1": 197, "symmetry": "A", "area_percent_of_strongest": 2, "kinetic_energy_and_motion": "O 81%"}, {"frequency_cm-1": 204, "symmetry": "B", "area_percent_of_strongest": 2, "kinetic_energy_and_motion": "O 70%, Nb 21%"}, {"frequency_cm-1": 204, "symmetry": "A", "area_percent_of_strongest": 3, "kinetic_energy_and_motion": "O 63%, Nb 24%"}, {"frequency_cm-1": 209, "symmetry": "A", "area_percent_of_strongest": 8, "kinetic_energy_and_motion": "O 68%, Nb 19%"}, {"frequency_cm-1": 214, "symmetry": "B", "area_percent_of_strongest": 2, "kinetic_energy_and_motion": "O 69%, Nb 16%, P 15%"}, {"frequency_cm-1": 218, "symmetry": "A", "area_percent_of_strongest": 7, "kinetic_energy_and_motion": "O 87%; bends P₄O₁₃ groups"}, {"frequency_cm-1": 220, "symmetry": "B", "area_percent_of_strongest": 2, "kinetic_energy_and_motion": "O 84%"}, {"frequency_cm-1": 224, "symmetry": "A", "area_percent_of_strongest": 12, "kinetic_energy_and_motion": "O 74%"}, {"frequency_cm-1": 234, "symmetry": "B", "area_percent_of_strongest": "<1", "kinetic_energy_and_motion": "O 87%"}, {"frequency_cm-1": 242, "symmetry": "A", "area_percent_of_strongest": "<1", "kinetic_energy_and_motion": "O 80%; bends P₄O₁₃ groups"}, {"frequency_cm-1": 255, "symmetry": "B", "area_percent_of_strongest": 7, "kinetic_energy_and_motion": "O 75%, Nb 16%"}, {"frequency_cm-1": 258, "symmetry": "B", "area_percent_of_strongest": 4, "kinetic_energy_and_motion": "O 85%"}, {"frequency_cm-1": 258, "symmetry": "A", "area_percent_of_strongest": 2, "kinetic_energy_and_motion": "O 78%"}, {"frequency_cm-1": 262, "symmetry": "A", "area_percent_of_strongest": 2, "kinetic_energy_and_motion": "O 67%, Nb 22%"}, {"frequency_cm-1": 263, "symmetry": "B", "area_percent_of_strongest": 2, "kinetic_energy_and_motion": "O 64%, Nb 33%"}, {"frequency_cm-1": 266, "symmetry": "A", "area_percent_of_strongest": 2, "kinetic_energy_and_motion": "O 65%, Nb 28%"}, {"frequency_cm-1": 272, "symmetry": "A", "area_percent_of_strongest": 15, "kinetic_energy_and_motion": "O 75%, Nb 17%"}, {"frequency_cm-1": 284, "symmetry": "B", "area_percent_of_strongest": 7, "kinetic_energy_and_motion": "O 57%, Nb 38%"}, {"frequency_cm-1": 292, "symmetry": "B", "area_percent_of_strongest": 6, "kinetic_energy_and_motion": "O 70%, Nb 22%"}, {"frequency_cm-1": 292, "symmetry": "A", "area_percent_of_strongest": 11, "kinetic_energy_and_motion": "O 74%, Nb 20%"}, {"frequency_cm-1": 299, "symmetry": "B", "area_percent_of_strongest": 3, "kinetic_energy_and_motion": "O 71%, Nb 27%"}, {"frequency_cm-1": 300, "symmetry": "A", "area_percent_of_strongest": 5, "kinetic_energy_and_motion": "O 71%, Nb 22%"}, {"frequency_cm-1": 313, "symmetry": "B", "area_percent_of_strongest": 3, "kinetic_energy_and_motion": "O 85%; bends P₄O₁₃ groups"}, {"frequency_cm-1": 319, "symmetry": "A", "area_percent_of_strongest": 1, "kinetic_energy_and_motion": "O 69%, Nb 24%; bends P₄O₁₃ groups"}, {"frequency_cm-1": 322, "symmetry": "A", "area_percent_of_strongest": 3, "kinetic_energy_and_motion": "O 87%; bends P₄O₁₃ groups"}, {"frequency_cm-1": 328, "symmetry": "B", "area_percent_of_strongest": 2, "kinetic_energy_and_motion": "O 68%, Nb 24%; bends P₄O₁₃ groups"}, {"frequency_cm-1": 342, "symmetry": "B", "area_percent_of_strongest": "<1", "kinetic_energy_and_motion": "O 86%; bends P₄O₁₃ groups"}, {"frequency_cm-1": 345, "symmetry": "A", "area_percent_of_strongest": 1, "kinetic_energy_and_motion": "O 84%; bends P₄O₁₃ groups"}, {"frequency_cm-1": 351, "symmetry": "A", "area_percent_of_strongest": 2, "kinetic_energy_and_motion": "O 94%; bends P₄O₁₃ groups"}, {"frequency_cm-1": 356, "symmetry": "B", "area_percent_of_strongest": 1, "kinetic_energy_and_motion": "O 85%; bends P₄O₁₃ groups"}, {"frequency_cm-1": 369, "symmetry": "A", "area_percent_of_strongest": 2, "kinetic_energy_and_motion": "O 87%; bends P₄O₁₃ groups"}, {"frequency_cm-1": 375, "symmetry": "B", "area_percent_of_strongest": "<1", "kinetic_energy_and_motion": "O 87%; bends P₄O₁₃ groups"}, {"frequency_cm-1": 387, "symmetry": "B", "area_percent_of_strongest": 5, "kinetic_energy_and_motion": "O 90%; bends P₄O₁₃ groups"}, {"frequency_cm-1": 388, "symmetry": "A", "area_percent_of_strongest": 4, "kinetic_energy_and_motion": "O 82%; bends P₄O₁₃ groups"}, {"frequency_cm-1": 388, "symmetry": "B", "area_percent_of_strongest": 3, "kinetic_energy_and_motion": "O 83%, P 16%; bends P₄O₁₃ groups"}, {"frequency_cm-1": 390, "symmetry": "A", "area_percent_of_strongest": 5, "kinetic_energy_and_motion": "O 90%; bends P₄O₁₃ groups"}, {"frequency_cm-1": 404, "symmetry": "A", "area_percent_of_strongest": 4, "kinetic_energy_and_motion": "O 91%; bends P₄O₁₃ groups"}, {"frequency_cm-1": 404, "symmetry": "B", "area_percent_of_strongest": "<1", "kinetic_energy_and_motion": "O 90%; bends P₄O₁₃ groups"}, {"frequency_cm-1": 411, "symmetry": "A", "area_percent_of_strongest": 2, "kinetic_energy_and_motion": "O 94%; bends P₄O₁₃ groups"}, {"frequency_cm-1": 414, "symmetry": "B", "area_percent_of_strongest": "<1", "kinetic_energy_and_motion": "O 94%; bends P₄O₁₃ groups"}, {"frequency_cm-1": 430, "symmetry": "A", "area_percent_of_strongest": 3, "kinetic_energy_and_motion": "O 92%; bends P₄O₁₃ groups"}, {"frequency_cm-1": 443, "symmetry": "B", "area_percent_of_strongest": "<1", "kinetic_energy_and_motion": "O 92%; bends P₄O₁₃ groups"}, {"frequency_cm-1": 446, "symmetry": "A", "area_percent_of_strongest": 2, "kinetic_energy_and_motion": "O 93%; bends P₄O₁₃ groups"}, {"frequency_cm-1": 450, "symmetry": "B", "area_percent_of_strongest": "<1", "kinetic_energy_and_motion": "O 93%; bends P₄O₁₃ groups"}, {"frequency_cm-1": 479, "symmetry": "B", "area_percent_of_strongest": "<1", "kinetic_energy_and_motion": "O 63%, P 36%; bends P₄O₁₃ groups"}, {"frequency_cm-1": 482, "symmetry": "A", "area_percent_of_strongest": "<1", "kinetic_energy_and_motion": "O 60%, P 37%; bends P₄O₁₃ groups"}, {"frequency_cm-1": 498, "symmetry": "B", "area_percent_of_strongest": 2, "kinetic_energy_and_motion": "O 51%, P 43%; bends P₄O₁₃ groups"}, {"frequency_cm-1": 500, "symmetry": "A", "area_percent_of_strongest": 6, "kinetic_energy_and_motion": "O 64%, P 35%; bends P₄O₁₃ groups"}, {"frequency_cm-1": 506, "symmetry": "A", "area_percent_of_strongest": 4, "kinetic_energy_and_motion": "O 60%, P 38%; bends P₄O₁₃ groups"}, {"frequency_cm-1": 521, "symmetry": "B", "area_percent_of_strongest": 4, "kinetic_energy_and_motion": "O 64%, P 32%; bends P₄O₁₃ groups"}, {"frequency_cm-1": 527, "symmetry": "A", "area_percent_of_strongest": 1, "kinetic_energy_and_motion": "O 70%, P 29%; bends P₄O₁₃ groups"}, {"frequency_cm-1": 533, "symmetry": "B", "area_percent_of_strongest": "<1", "kinetic_energy_and_motion": "O 68%, P 30%; bends P₄O₁₃ groups"}, {"frequency_cm-1": 548, "symmetry": "B", "area_percent_of_strongest": "<1", "kinetic_energy_and_motion": "O 59%, P 38%; bends P₄O₁₃ groups"}, {"frequency_cm-1": 558, "symmetry": "A", "area_percent_of_strongest": "<1", "kinetic_energy_and_motion": "O 57%, P 39%; bends P₄O₁₃ groups"}, {"frequency_cm-1": 589, "symmetry": "B", "area_percent_of_strongest": "<1", "kinetic_energy_and_motion": "O 64%, P 31%; bends P₄O₁₃ groups"}, {"frequency_cm-1": 593, "symmetry": "A", "area_percent_of_strongest": 3, "kinetic_energy_and_motion": "O 65%, P 29%; bends P₄O₁₃ groups"}, {"frequency_cm-1": 598, "symmetry": "B", "area_percent_of_strongest": "<1", "kinetic_energy_and_motion": "O 63%, P 36%; bends P₄O₁₃ groups"}, {"frequency_cm-1": 599, "symmetry": "A", "area_percent_of_strongest": "<1", "kinetic_energy_and_motion": "O 64%, P 32%; bends P₄O₁₃ groups"}, {"frequency_cm-1": 602, "symmetry": "B", "area_percent_of_strongest": "<1", "kinetic_energy_and_motion": "O 62%, P 31%; bends P₄O₁₃ groups"}, {"frequency_cm-1": 609, "symmetry": "A", "area_percent_of_strongest": 1, "kinetic_energy_and_motion": "O 59%, P 35%; bends P₄O₁₃ groups"}, {"frequency_cm-1": 611, "symmetry": "A", "area_percent_of_strongest": 3, "kinetic_energy_and_motion": "O 62%, P 34%; bends P₄O₁₃ groups"}, {"frequency_cm-1": 616, "symmetry": "B", "area_percent_of_strongest": "<1", "kinetic_energy_and_motion": "O 60%, P 34%; bends P₄O₁₃ groups"}, {"frequency_cm-1": 706, "symmetry": "A", "area_percent_of_strongest": 6, "kinetic_energy_and_motion": "P 50%, O 49%; stretches P–O symmetrically"}, {"frequency_cm-1": 708, "symmetry": "B", "area_percent_of_strongest": "<1", "kinetic_energy_and_motion": "O 52%, P 48%; stretches P–O symmetrically"}, {"frequency_cm-1": 735, "symmetry": "B", "area_percent_of_strongest": "<1", "kinetic_energy_and_motion": "P 59%, O 40%; stretches P–O"}, {"frequency_cm-1": 743, "symmetry": "A", "area_percent_of_strongest": "<1", "kinetic_energy_and_motion": "P 56%, O 43%; stretches P–O"}, {"frequency_cm-1": 763, "symmetry": "A", "area_percent_of_strongest": 4, "kinetic_energy_and_motion": "P 79%, O 21%; stretches P–O"}, {"frequency_cm-1": 764, "symmetry": "B", "area_percent_of_strongest": "<1", "kinetic_energy_and_motion": "P 79%, O 20%; stretches P–O"}, {"frequency_cm-1": 968, "symmetry": "A", "area_percent_of_strongest": "<1", "kinetic_energy_and_motion": "O 82%, P 17%; stretches P–O antisymmetrically"}, {"frequency_cm-1": 973, "symmetry": "B", "area_percent_of_strongest": "<1", "kinetic_energy_and_motion": "O 83%, P 16%; stretches P–O antisymmetrically"}, {"frequency_cm-1": 984, "symmetry": "B", "area_percent_of_strongest": "<1", "kinetic_energy_and_motion": "O 85%; stretches Nb–O"}, {"frequency_cm-1": 986, "symmetry": "A", "area_percent_of_strongest": 3, "kinetic_energy_and_motion": "O 84%; stretches Nb–O"}, {"frequency_cm-1": 992, "symmetry": "B", "area_percent_of_strongest": "<1", "kinetic_energy_and_motion": "O 78%, P 20%; stretches P–O"}, {"frequency_cm-1": 995, "symmetry": "A", "area_percent_of_strongest": 35, "kinetic_energy_and_motion": "O 75%, P 24%; stretches P–O"}, {"frequency_cm-1": 999, "symmetry": "A", "area_percent_of_strongest": 100, "kinetic_energy_and_motion": "O 85%; stretches Nb–O"}, {"frequency_cm-1": 1003, "symmetry": "B", "area_percent_of_strongest": 13, "kinetic_energy_and_motion": "O 83%; stretches Nb–O"}, {"frequency_cm-1": 1026, "symmetry": "A", "area_percent_of_strongest": "<1", "kinetic_energy_and_motion": "O 75%, P 25%; stretches P–O"}, {"frequency_cm-1": 1027, "symmetry": "B", "area_percent_of_strongest": "<1", "kinetic_energy_and_motion": "O 76%, P 24%; stretches P–O"}, {"frequency_cm-1": 1072, "symmetry": "A", "area_percent_of_strongest": 8, "kinetic_energy_and_motion": "O 60%, P 40%; stretches P–O antisymmetrically"}, {"frequency_cm-1": 1073, "symmetry": "B", "area_percent_of_strongest": 3, "kinetic_energy_and_motion": "O 61%, P 39%; stretches P–O antisymmetrically"}, {"frequency_cm-1": 1084, "symmetry": "A", "area_percent_of_strongest": 3, "kinetic_energy_and_motion": "O 62%, P 38%; stretches P–O antisymmetrically"}, {"frequency_cm-1": 1093, "symmetry": "A", "area_percent_of_strongest": 25, "kinetic_energy_and_motion": "O 63%, P 37%; stretches P–O antisymmetrically"}, {"frequency_cm-1": 1094, "symmetry": "B", "area_percent_of_strongest": 16, "kinetic_energy_and_motion": "O 61%, P 39%; stretches P–O antisymmetrically"}, {"frequency_cm-1": 1116, "symmetry": "B", "area_percent_of_strongest": 13, "kinetic_energy_and_motion": "O 68%, P 32%; stretches P–O"}, {"frequency_cm-1": 1122, "symmetry": "B", "area_percent_of_strongest": 4, "kinetic_energy_and_motion": "O 90%; stretches P–O"}, {"frequency_cm-1": 1123, "symmetry": "A", "area_percent_of_strongest": 4, "kinetic_energy_and_motion": "O 87%; stretches P–O"}, {"frequency_cm-1": 1132, "symmetry": "A", "area_percent_of_strongest": 5, "kinetic_energy_and_motion": "O 81%, P 18%; stretches P–O"}, {"frequency_cm-1": 1135, "symmetry": "B", "area_percent_of_strongest": 1, "kinetic_energy_and_motion": "O 92%; stretches P–O"}, {"frequency_cm-1": 1150, "symmetry": "A", "area_percent_of_strongest": 2, "kinetic_energy_and_motion": "O 85%; stretches P–O"}, {"frequency_cm-1": 1168, "symmetry": "B", "area_percent_of_strongest": "<1", "kinetic_energy_and_motion": "O 83%, P 17%; stretches P–O"}, {"frequency_cm-1": 1170, "symmetry": "A", "area_percent_of_strongest": "<1", "kinetic_energy_and_motion": "O 90%; stretches P–O"}, {"frequency_cm-1": 1174, "symmetry": "B", "area_percent_of_strongest": "<1", "kinetic_energy_and_motion": "O 71%, P 29%; stretches P–O"}, {"frequency_cm-1": 1189, "symmetry": "B", "area_percent_of_strongest": 16, "kinetic_energy_and_motion": "O 69%, P 31%; stretches P–O"}, {"frequency_cm-1": 1215, "symmetry": "A", "area_percent_of_strongest": "<1", "kinetic_energy_and_motion": "O 61%, P 39%; stretches P–O antisymmetrically"}, {"frequency_cm-1": 1241, "symmetry": "A", "area_percent_of_strongest": 22, "kinetic_energy_and_motion": "O 62%, P 37%; stretches P–O"}, {"frequency_cm-1": 1262, "symmetry": "A", "area_percent_of_strongest": "<1", "kinetic_energy_and_motion": "O 64%, P 35%; stretches P–O"}, {"frequency_cm-1": 1287, "symmetry": "B", "area_percent_of_strongest": 4, "kinetic_energy_and_motion": "O 62%, P 38%; stretches P–O antisymmetrically"}, {"frequency_cm-1": 1298, "symmetry": "B", "area_percent_of_strongest": 4, "kinetic_energy_and_motion": "O 61%, P 39%; stretches P–O antisymmetrically"}], "optical_modes_by_where_symmetry_allows_them": {"Raman and infrared": "62A + 61B"}, "mean_electronic_permittivity": 2.84}, "structure": {"cell": {"a": 8.435, "b": 6.649, "c": 10.951, "beta": 105.79}, "sites": [["Nb", "2a", 0.1961, 0, 0.4017], ["Nb", "2a", 0.2158, 0.9766, 0.8975], ["P", "2a", 0.1732, 0.6731, 0.1432], ["P", "2a", 0.1901, 0.2971, 0.6577], ["P", "2a", 0.413, 0.6149, 0.6113], ["P", "2a", 0.4163, 0.3512, 0.1456], ["O", "2a", 0.0153, 0.5566, 0.094], ["O", "2a", 0.0355, 0.4152, 0.5983], ["O", "2a", 0.1606, 0.2149, 0.3159], ["O", "2a", 0.1707, 0.809, 0.7769], ["O", "2a", 0.1735, 0.809, 0.2534], ["O", "2a", 0.1993, 0.2271, 0.7909], ["O", "2a", 0.2193, 0.1273, 0.5739], ["O", "2a", 0.2218, 0.7826, 0.0376], ["O", "2a", 0.2815, 0.7108, 0.5113], ["O", "2a", 0.3089, 0.1986, 0.0661], ["O", "2a", 0.319, 0.5193, 0.1975], ["O", "2a", 0.3451, 0.4425, 0.6823], ["O", "2a", 0.4463, 0.0215, 0.4294], ["O", "2a", 0.464, 0.957, 0.9143], ["O", "2a", 0.4818, 0.7692, 0.7213]], "relaxed_in": "r²SCAN", "starting_structure": "a calculated one from the Materials Project"}, "ground_state": {"method": "r²SCAN", "program": "dft", "energy_above_hull_meV_per_atom": 15, "magnetic_order": "none"}, "notes_on_the_results": {"notes": ["In the vibration at 999 cm⁻¹, with the largest move of an atom taken as 0.1 Å, the first-order changes of length include −0.02 to +0.03 Å for P–O (1.47 to 1.59 Å long, and changing most at 1.52) and −0.01 to +0.12 Å for Nb–O (1.69 to 2.03 Å long, and changing most at 1.69).", "For the three strongest lines, the sites with at least 15% of the kinetic energy are: O3 (42%) and O4 (39%) in the A line at 999 cm⁻¹; O11 (17%) in the A line at 995 cm⁻¹; O1 (20%), P2 (19%), O2 (18%) and P1 (17%) in the A line at 1093 cm⁻¹. An element's sites are numbered in the structure's order.", "Polar modes are given at their transverse frequencies, with only the Raman area that is scattered within about 15 cm⁻¹ of those. Their longitudinal and oblique waves scatter at other frequencies, up to 1317 cm⁻¹, and are left out of the lines, the total and the shares.", "The remaining notes are on the crystal's structure and ground state.", "The crystal's relaxation began in space group P1 with 42 atoms in the primitive cell, and ended within 0.03 Å of the higher symmetry of space group P2_1."]}, "run_times": {"this_property": ["r²SCAN DFPT Γ-point phonons, permittivity and Born charges with their ground state (42 atoms, 18 k-points, further k-points of its own for the field's response): 4.5 min on 16 vCPUs (AMD EPYC).", "r²SCAN DFPT Raman tensors and χ⁽²⁾ with their ground state (42 atoms, 12 k-points, further k-points of its own for the field's response): 4.0 min on 16 vCPUs (AMD EPYC).", "Together these used 2.3 vCPU-hours."]}}